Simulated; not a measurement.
{"formula": "BaGd2ZnO5", "space_group": "Pnma", "property": "band gap and magnetic moments under pressure", "method": {"name": "r²SCAN, from cells of slightly less and more volume with the shape and atoms relaxed, at 0 K", "program": "dft", "known_error": "In our tests of r²SCAN on nine mostly stiff crystals without moments, the gap's dE/d ln V was on average 1.0 eV from the measured one and its dE/dP 7 meV per GPa, though a soft crystal's error per GPa can be many times that, and those tests say nothing of a magnet's slopes."}, "notes": ["The remaining notes are on the crystal's structure and ground state.", "The gap in r²SCAN is typically 20 to 30% too narrow, by our tests.", "r²SCAN can choose the wrong magnetic order, or give one to a crystal that really has none."], "caution": "Some of these results are doubtful; see the notes after them.", "values": {"gap_slope_with_pressure_meV_per_GPa": null, "gap_slope_with_log_volume_eV": null, "least_direct_gap_slope_with_log_volume_eV": null, "log_moment_slope_with_log_volume": 0.02, "hydrostatic_bulk_modulus_GPa": 133}, "structure": {"cell": {"a": 12.468, "b": 5.768, "c": 7.15}, "sites": [["Ba", "4c", 0.0998, 0.25, 0.0764], ["Gd", "4c", 0.2075, 0.25, 0.6189], ["Gd", "4c", 0.4254, 0.25, 0.8987], ["Zn", "4c", 0.3498, 0.25, 0.3087], ["O", "4c", 0.4006, 0.25, 0.5699], ["O", "8d", 0.0654, 0.5049, 0.668], ["O", "8d", 0.2248, 0.0035, 0.3551]], "relaxed_in": "r²SCAN", "starting_structure": "a measured one from the Crystallography Open Database"}, "ground_state": {"method": "r²SCAN", "program": "dft", "energy_above_hull_meV_per_atom": 0, "band_gap_eV": 3.48, "magnetic_order": "antiferromagnetic", "kind_of_order_is_decided_in_this_method": false}, "notes_on_the_results": {"notes": ["With 2% less and more volume (steps of 0.02 in ln V), and the shape and atoms relaxed, in the same magnetic order, the pressure changes by +2.77 and −2.54 GPa, which is a bulk modulus of 133 GPa. Each 1% of volume changes a by 0.31%, b by 0.29% and c by 0.40%.", "The r²SCAN gap changes by −9 meV when squeezed and by −2 meV when stretched. Those make no single slope. The squeezed side alone gives a dE/d ln V of 0.43 eV and the stretched side −0.12, and neither counts as a result.", "The least direct gap changes by −9 meV when squeezed and by −2 meV when stretched. Those make no single slope. The squeezed side alone gives a dE/d ln V of 0.43 eV and the stretched side −0.12, and neither counts as a result.", "The integral of the spin density's size, which is 1.57 μB per atom, changes by −0.04% when squeezed and by +0.04% when stretched, so d ln m/d ln V is 0.02.", "The remaining notes are on the crystal's structure and ground state.", "The magnetic order is undecided, since the lowest states are too close to rank with confidence."]}, "run_times": {"this_property": ["r²SCAN relaxation in a fixed cell, 6 runs (36 atoms, 80 k-points, spin-polarised): from 61 s (2 steps) to 5.8 min (5 steps) on 16 vCPUs, summing to 17 min.", "r²SCAN single point with band energies, 3 runs (36 atoms, 80 k-points, bands at 25 k-points, spin-polarised): 39 s to 2.1 min each on 16 vCPUs, summing to 4.5 min.", "Together these used 5.8 vCPU-hours."]}}